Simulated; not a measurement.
{"formula": "CrTe2", "space_group": "P6_3mc", "property": "band gap", "method": {"name": "HSE06, without phonons or spin–orbit coupling", "program": "dft", "known_error": "In our tests HSE06 left no gap in two magnets that are measured to have one of about 1 eV or more."}, "notes": ["The calculation keeps the crystal's symmetry, so it could miss a gap that needs orbitals or charges to order, or atoms to pair.", "The remaining notes are on the crystal's structure and ground state.", "r²SCAN+rVV10 can give a metal moments that are too large, or that the real one lacks, and can choose the wrong order.", "r²SCAN's large moments on Cr made several metals' volumes over 5% too large in our tests."], "caution": "The crystal's structure or ground state is in some doubt; see the notes after the results.", "values": {"band_gap_eV": 0.0}, "structure": {"cell": {"a": 3.806, "c": 12.603}, "sites": [["Cr", "2b", "1/3", "2/3", 0], ["Te", "2a", 0, 0, 0.1245], ["Te", "2b", "1/3", "2/3", 0.3762]], "relaxed_in": "r²SCAN+rVV10", "starting_structure": "a calculated one from the Open Quantum Materials Database"}, "ground_state": {"method": "r²SCAN+rVV10", "program": "dft", "energy_above_hull_meV_per_atom": 29, "band_gap_eV": 0.0, "band_gap_with_spin_orbit_eV": 0.0, "magnetic_order": "ferromagnetic", "kind_of_order_is_decided_in_this_method": false}, "notes_on_the_results": {"notes": ["Neither spin has a gap at the Fermi level in HSE06.", "The remaining notes are on the crystal's structure and ground state.", "The crystal's relaxation began in space group Pmn2_1 with 12 atoms in the primitive cell, and ended within 0.03 Å of the higher symmetry of space group P6_3mc.", "Another structure of this formula, one from the Materials Project in space group P-3m1, lies 11 meV per atom below the crystal.", "The magnetic order is undecided, since the lowest states are too close to rank with confidence."]}, "run_times": {"this_property": ["HSE06 single point with band energies, 2 runs (6 atoms, 96 k-points, bands at 5 k-points, spin-polarised): 81 s to 1.8 min each on 16 vCPUs.", "PBEsol+U single point, 6 runs (6 atoms, 16 k-points, spin-polarised): 6 to 11 s each on 4 vCPUs, summing to 46 s.", "PBEsol+U search for the lowest filling of the orbitals (6 atoms, 16 k-points, spin-polarised, light settings): 41 s on 4 vCPUs (AMD EPYC).", "Together these used 56 vCPU-minutes."]}}